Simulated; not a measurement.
{"material": "amorphous Sc₀.₇Zr₀.₃O₁.₆₅ on In₂AsP", "family": "amorphous insulators on silicon, germanium and other cubic channels", "design": {"channel": "In2AsP", "host": "Sc", "guest": "Zr", "share": 0.3, "nitrogen": 0}, "what": "one cell of amorphous Sc₀.₇Zr₀.₃O₁.₆₅", "formula": "Sc28Zr12O66", "method": "Quenched from the melt with the learned potential PET-MAD, which also gave the vibrations, and relaxed with its cell in r²SCAN (our DFT code). The gap with vibrations is from one snapshot, so its difference from the gap at rest is noisy. A gap is at Γ. It passes over one filled level for every 20 anions, and up to as many empty ones that are spread over fewer than ten atoms. The optical permittivity is from r²SCAN in VASP.", "check_against_measurements": {"summary": "This method failed its check, against internal photoemission from one group on 12 channels and photoemission from seven groups on silicon. Between channels, a change in the insulator's conduction edge over the channel's valence edge was 0.68 eV off (root mean square), where 0.5 was allowed and predicting no change gives 0.70. A change of insulator was 0.69 eV off for electrons, against 0.64, and 0.87 for holes, against 0.92. Without silica, both were about twice as far off as predicting no change. Against internal photoemission, the conduction edges of insulators other than silica lay 0.5 eV too low on silicon, on average, and 0.5 eV too high on germanium. Barriers for holes were 0.7 eV too high on average, and Al₂O₃'s and HfO₂'s on silicon 0.9 to 2.3 eV too high. Nine of the alloy channels weren't compared, SiGe among them. The channel's gap, which the barrier for electrons subtracts, is unchecked, as are the density, the permittivity and the bonds.", "properties": {}}, "caveats": ["By our own rule, a cell is partly crystallised if its cations' strongest Bragg peak is over half a perfect crystal's. Glassy ones have 0.15 to 0.4 of it, and some lie between.", "The hybrid's gaps of these glasses can miss those of real films by about 2 eV either way. Silica's is 9.9 eV against a measured 8.9 (Afanas'ev and Stesmans, 2000)."], "quench_ps": 13.8, "partly_crystallised": false, "density_g_cm3": 4.27, "optical_permittivity_zz": 4.255, "gap_ev": {"r2scan": 4.068, "hse06": 5.143, "dielectric_dependent_pbe0": 5.768, "dielectric_dependent_pbe0_with_vibrations": 5.468}, "cations": {"Sc": {"anions_around": 6.0, "median_bond_angstrom": 2.109}, "Zr": {"anions_around": 6.667, "median_bond_angstrom": 2.136}}, "largest_force_left_ev_angstrom": 0.058, "structure_from_learned_potential": {"lattice_angstrom": [[11.04, 0.0, 0.0], [0.0, 11.04, 0.0], [0.0, 0.0, 11.04]], "sites_fractional": [["Sc", 0.832, 0.4895, 0.4311], ["O", 0.4584, 0.8869, 0.9041], ["O", 0.5678, 0.9376, 0.6978], ["Sc", 0.8159, 0.8032, 0.4501], ["Zr", 0.7669, 0.3974, 0.9831], ["O", 0.8129, 0.6471, 0.5532], ["O", 0.2524, 0.0904, 0.2381], ["Zr", 0.0364, 0.4833, 0.1637], ["O", 0.5914, 0.4238, 0.9138], ["O", 0.3453, 0.4679, 0.6481], ["O", 0.1365, 0.3813, 0.0461], ["O", 0.7963, 0.9647, 0.7864], ["O", 0.8419, 0.174, 0.6641], ["O", 0.6384, 0.1407, 0.5022], ["Zr", 0.9479, 0.3639, 0.6995], ["Sc", 0.3134, 0.661, 0.2937], ["Zr", 0.3373, 0.9428, 0.3094], ["O", 0.4363, 0.0253, 0.4386], ["Sc", 0.6535, 0.8637, 0.8545], ["Sc", 0.9999, 0.6343, 0.6136], ["O", 0.6681, 0.5519, 0.3521], ["Sc", 0.4769, 0.0825, 0.8059], ["Sc", 0.5847, 0.1246, 0.0907], ["Zr", 0.4561, 0.3882, 0.7887], ["O", 0.1818, 0.149, 0.9945], ["O", 0.2035, 0.8143, 0.34], ["O", 0.3038, 0.0639, 0.7637], ["Sc", 0.1749, 0.4587, 0.434], ["O", 0.134, 0.8955, 0.9398], ["O", 0.8133, 0.7898, 0.2601], ["O", 0.1448, 0.5837, 0.2994], ["O", 0.0741, 0.2341, 0.6595], ["Sc", 0.2521, 0.2169, 0.6862], ["Sc", 0.2543, 0.8928, 0.7777], ["O", 0.2926, 0.8858, 0.1197], ["Zr", 0.4913, 0.8344, 0.5464], ["O", 0.9089, 0.2917, 0.8756], ["O", 0.7229, 0.2153, 0.0157], ["O", 0.0792, 0.6536, 0.0929], ["Sc", 0.0229, 0.2372, 0.0127], ["Sc", 0.743, 0.6182, 0.1982], ["O", 0.3688, 0.6694, 0.1108], ["Sc", 0.154, 0.8442, 0.5222], ["Sc", 0.2149, 0.7361, 0.0157], ["Sc", 0.2317, 0.5678, 0.7509], ["Zr", 0.8686, 0.2058, 0.2617], ["O", 0.7638, 0.0585, 0.2349], ["Sc", 0.6034, 0.3778, 0.2883], ["O", 0.9057, 0.3357, 0.1254], ["O", 0.5563, 0.1984, 0.2618], ["Zr", 0.1401, 0.0054, 0.0958], ["Sc", 0.4731, 0.5176, 0.5261], ["Sc", 0.6135, 0.0389, 0.3503], ["O", 0.653, 0.8964, 0.4684], ["Sc", 0.7199, 0.0195, 0.6179], ["O", 0.3208, 0.8585, 0.6087], ["O", 0.8612, 0.8152, 0.9754], ["O", 0.0133, 0.8974, 0.1761], ["O", 0.0974, 0.3565, 0.3034], ["O", 0.29, 0.3119, 0.834], ["O", 0.6377, 0.1756, 0.7708], ["O", 0.1741, 0.6648, 0.5981], ["O", 0.7732, 0.3344, 0.3433], ["O", 0.3495, 0.5247, 0.3974], ["O", 0.9619, 0.7325, 0.771], ["O", 0.383, 0.5244, 0.8884], ["O", 0.9422, 0.0555, 0.9652], ["O", 0.7977, 0.4071, 0.597], ["O", 0.9096, 0.5702, 0.2825], ["Sc", 0.7027, 0.5778, 0.6848], ["O", 0.4564, 0.1676, 0.9711], ["O", 0.4416, 0.2276, 0.6581], ["Zr", 0.4918, 0.5292, 0.0405], ["Zr", 0.9692, 0.9025, 0.8442], ["O", 0.4323, 0.7839, 0.3717], ["O", 0.6008, 0.6955, 0.0859], ["O", 0.0078, 0.4714, 0.5203], ["O", 0.6548, 0.4596, 0.1293], ["O", 0.5365, 0.3584, 0.4584], ["O", 0.9983, 0.7619, 0.4563], ["O", 0.8585, 0.5493, 0.05], ["O", 0.0832, 0.938, 0.6935], ["O", 0.8124, 0.489, 0.8154], ["O", 0.2493, 0.7195, 0.8434], ["Sc", 0.0264, 0.7374, 0.2735], ["Sc", 0.6679, 0.281, 0.6136], ["O", 0.8683, 0.9534, 0.5387], ["O", 0.9613, 0.1733, 0.4156], ["O", 0.6974, 0.6974, 0.8208], ["O", 0.6531, 0.9516, 0.0241], ["Sc", 0.8352, 0.9164, 0.1243], ["O", 0.582, 0.4428, 0.6683], ["Sc", 0.8624, 0.65, 0.898], ["Sc", 0.7992, 0.1401, 0.8583], ["Zr", 0.4858, 0.8393, 0.0757], ["Sc", 0.3007, 0.2865, 0.0153], ["O", 0.4101, 0.3979, 0.1247], ["O", 0.5477, 0.6722, 0.5959], ["O", 0.2614, 0.266, 0.4716], ["O", 0.5019, 0.9669, 0.2083], ["Sc", 0.4406, 0.2093, 0.475], ["O", 0.1468, 0.0285, 0.4678], ["O", 0.0315, 0.1442, 0.1855], ["Zr", 0.1385, 0.1793, 0.3546], ["Sc", 0.9915, 0.0805, 0.5769], ["O", 0.0602, 0.4992, 0.7512]]}, "structure_after_r2scan": {"lattice_angstrom": [[10.992, 0.182, -0.163], [0.182, 11.083, 0.064], [-0.163, 0.064, 10.888]], "sites_fractional": [["Sc", 0.8513, 0.4966, 0.4359], ["O", 0.4782, 0.8547, 0.9061], ["O", 0.5718, 0.9333, 0.6842], ["Sc", 0.8307, 0.8073, 0.4509], ["Zr", 0.7624, 0.4029, 0.9848], ["O", 0.8282, 0.6547, 0.5612], ["O", 0.2527, 0.1153, 0.181], ["Zr", 0.0318, 0.4892, 0.1385], ["O", 0.5861, 0.4343, 0.9287], ["O", 0.3525, 0.481, 0.7236], ["O", 0.1197, 0.3625, 0.0269], ["O", 0.804, 0.9631, 0.7712], ["O", 0.8212, 0.1728, 0.6504], ["O", 0.6211, 0.141, 0.5015], ["Zr", 0.9496, 0.3845, 0.7111], ["Sc", 0.3304, 0.644, 0.2984], ["Zr", 0.3178, 0.9474, 0.2993], ["O", 0.4352, 0.0309, 0.4147], ["Sc", 0.6732, 0.856, 0.8557], ["Sc", 0.015, 0.6556, 0.6313], ["O", 0.6932, 0.5665, 0.3581], ["Sc", 0.4856, 0.0582, 0.8055], ["Sc", 0.5862, 0.1326, 0.0753], ["Zr", 0.4615, 0.3462, 0.8157], ["O", 0.1583, 0.1405, 0.9388], ["O", 0.2134, 0.8017, 0.3501], ["O", 0.3154, 0.0088, 0.7955], ["Sc", 0.171, 0.424, 0.4496], ["O", 0.1425, 0.8739, 0.9138], ["O", 0.8471, 0.793, 0.265], ["O", 0.1623, 0.6158, 0.2083], ["O", 0.0662, 0.2542, 0.6546], ["Sc", 0.2147, 0.1578, 0.7454], ["Sc", 0.2914, 0.8278, 0.7844], ["O", 0.2894, 0.8907, 0.1142], ["Zr", 0.5015, 0.8281, 0.5269], ["O", 0.89, 0.2822, 0.8659], ["O", 0.7431, 0.2167, 0.0328], ["O", 0.0623, 0.6061, 0.9906], ["Sc", 0.9995, 0.2256, 0.004], ["Sc", 0.7555, 0.6301, 0.2018], ["O", 0.3707, 0.6775, 0.1097], ["Sc", 0.1593, 0.874, 0.5234], ["Sc", 0.1915, 0.722, 0.0363], ["Sc", 0.2208, 0.5018, 0.8579], ["Zr", 0.8244, 0.2162, 0.2428], ["O", 0.7669, 0.0408, 0.2259], ["Sc", 0.6025, 0.4025, 0.3156], ["O", 0.9068, 0.3387, 0.1281], ["O", 0.6092, 0.2168, 0.247], ["Zr", 0.1373, 0.9994, 0.0572], ["Sc", 0.4429, 0.5108, 0.5738], ["Sc", 0.6086, 0.0443, 0.3362], ["O", 0.6623, 0.8979, 0.4559], ["Sc", 0.7208, 0.0139, 0.6032], ["O", 0.3359, 0.8481, 0.5925], ["O", 0.8096, 0.8126, 0.9938], ["O", 0.0466, 0.8554, 0.1403], ["O", 0.1152, 0.3717, 0.283], ["O", 0.265, 0.3087, 0.8334], ["O", 0.6189, 0.2076, 0.7713], ["O", 0.1348, 0.7864, 0.6836], ["O", 0.7768, 0.3382, 0.3687], ["O", 0.2972, 0.5477, 0.454], ["O", 0.9339, 0.749, 0.7689], ["O", 0.3619, 0.4335, 0.989], ["O", 0.9504, 0.0283, 0.9512], ["O", 0.7992, 0.4189, 0.6012], ["O", 0.9368, 0.5717, 0.2847], ["Sc", 0.7016, 0.5755, 0.6824], ["O", 0.4506, 0.1939, 0.9575], ["O", 0.3997, 0.1959, 0.6801], ["Zr", 0.4956, 0.5317, 0.075], ["Zr", 0.9956, 0.9122, 0.7921], ["O", 0.4414, 0.7953, 0.3427], ["O", 0.6024, 0.6938, 0.1014], ["O", 0.0199, 0.4852, 0.5302], ["O", 0.6623, 0.4551, 0.1443], ["O", 0.5116, 0.3577, 0.4768], ["O", 0.018, 0.7622, 0.4689], ["O", 0.8503, 0.5509, 0.0607], ["O", 0.0864, 0.0176, 0.67], ["O", 0.8234, 0.4954, 0.826], ["O", 0.278, 0.6715, 0.8823], ["Sc", 0.0419, 0.7354, 0.2879], ["Sc", 0.6696, 0.29, 0.6034], ["O", 0.8822, 0.9619, 0.5302], ["O", 0.9632, 0.182, 0.382], ["O", 0.696, 0.6882, 0.8169], ["O", 0.6398, 0.0243, 0.9377], ["Sc", 0.8695, 0.9208, 0.1207], ["O", 0.5789, 0.433, 0.6879], ["Sc", 0.873, 0.6559, 0.9096], ["Sc", 0.7756, 0.1291, 0.8554], ["Zr", 0.4751, 0.8288, 0.0833], ["Sc", 0.2805, 0.2645, 0.0131], ["O", 0.4473, 0.4941, 0.2461], ["O", 0.5443, 0.6611, 0.5829], ["O", 0.2514, 0.2563, 0.4493], ["O", 0.5128, 0.985, 0.1779], ["Sc", 0.4236, 0.1977, 0.4999], ["O", 0.1775, 0.0247, 0.404], ["O", 0.0141, 0.1158, 0.1601], ["Zr", 0.1331, 0.1852, 0.3101], ["Sc", 0.9691, 0.1221, 0.5593], ["O", 0.063, 0.5137, 0.7579]]}, "run_times": ["r²SCAN and HSE06 on the channel's crystal in our DFT code (8 atoms): 118 s on 16 vCPUs (AMD EPYC).", "melt, quench and vibrations of the glass with PET-MAD, 6 runs (106 atoms): 1,448 to 1,593 s each on 4 vCPUs (AMD EPYC, Intel Xeon).", "r²SCAN relaxation of the glass in our DFT code, 6 runs (106 atoms): 140 to 406 s each on 16 vCPUs (AMD EPYC, Intel Xeon).", "levels of the glass in our DFT code, once with HSE06 and twice with dielectric-dependent PBE0, 6 runs (106 atoms): 230 to 471 s each on 16 vCPUs (AMD EPYC, Intel Xeon).", "melt and quench of the insulator on the channel with PET-MAD, 10 runs (251 atoms): 441 to 1,296 s each on 16 vCPUs (AMD EPYC, Intel Xeon).", "r²SCAN relaxation of the stack in our DFT code, 10 runs (251 atoms): 242 to 664 s each on 16 vCPUs (AMD EPYC, Intel Xeon)."]}